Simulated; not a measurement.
{"formula": "MgIn2O4", "space_group": "P4_122", "property": "relaxed structure and formation energy", "method": {"name": "r²SCAN", "program": "dft", "known_error": "On oxides and halides in our tests, it missed measured formation enthalpies by 0.07 eV per atom and volumes by 1% on average. Its competing phases and elements may have used any of our builds. Put on one zero, their energies agreed within 0.13 meV per atom in nine of ten, but about one magnetic run in fifty ended in another state."}, "notes": ["A learned potential took the relaxation's first steps, and DFT finished it. No distortion of lower symmetry was looked for, except any that an order of spins or orbitals brings, so the crystal may be unstable against one.", "The hull is built from a list of measured and predicted phases of these elements, in the same method. Most of those were relaxed by a learned potential and then loosely by DFT, which in a few left the potential's cell as it was.", "A label such as In1 counts that element's sites, in the structure's order.", "The formation energy is relative to hcp Mg, tetragonal In and O₂ molecules.", "The gap of an oxide of Zn, Cd, In or tetravalent Sn in r²SCAN is often half the real one."], "values": {"formation_energy_eV_per_atom": -2.145, "energy_above_hull_meV_per_atom": 27, "cohesive_energy_eV_per_atom": 4.7, "band_gap_eV": 2.1, "gap_is_direct": false, "least_direct_gap_eV": 2.12, "density_g_per_cm3": 6.03, "volume_Å3_per_atom": 12.5, "magnetic_order": "none", "dimensions_of_bonding": 3, "is_polar": false, "nearest_neighbours_Å": {"In–O": 2.06, "Mg–O": 2.08}, "neighbours": {"Mg": "6 O (2 at 2.08, 2 at 2.09 and 2 at 2.14 Å) [MgO₆ octahedron, angles 85 to 96°]", "In1": "6 O (2 at 2.14, 2 at 2.18 and 2 at 2.19 Å) [InO₆ octahedron, angles 84 to 98°]", "In2": "4 O (2 at 2.06 and 2 at 2.09 Å) [InO₄ tetrahedron]", "O1": "2 In at 2.06 and 2.14 Å and 2 Mg at 2.08 and 2.09 Å", "O2": "3 In (1 at 2.09, 1 at 2.18 and 1 at 2.19 Å) and 1 Mg at 2.14 Å"}, "shortest_distances_of_other_pairs_Å": {"Mg–Mg": 3.06, "Mg–In": 3.14, "In–In": 3.22}, "lowest_mixture_of_other_formulas": [{"formula": "In2O3", "space_group": "Ia-3", "share_of_atoms": 0.714, "formation_energy_eV_per_atom": -1.851, "structure_is_from": "the Materials Project"}, {"formula": "MgO", "space_group": "Fm-3m", "share_of_atoms": 0.286, "formation_energy_eV_per_atom": -2.973, "structure_is_from": "the Materials Project"}], "energy_above_that_mixture_meV_per_atom": 27}, "structure": {"cell": {"a": 6.278, "c": 8.883}, "sites": [["Mg", "4a", 0, 0.2371, 0], ["In", "4b", 0.5, 0.2374, 0], ["In", "4c", 0.2485, 0.2485, 0.375], ["O", "8d", 0.0137, 0.2434, 0.7644], ["O", "8d", 0.2447, 0.4752, 0.9946]], "relaxed_in": "r²SCAN", "before_relaxation": {"source": "a calculated one from the Open Quantum Materials Database", "space_group": "P4_122", "cell": {"a": 6.273, "c": 8.885}, "sites": [["Mg", "4a", 0, 0.2359, 0], ["In", "4b", 0.5, 0.2356, 0], ["In", "4c", 0.2492, 0.2492, 0.375], ["O", "8d", 0.0122, 0.2413, 0.7661], ["O", "8d", 0.2425, 0.4727, 0.9956]]}}, "notes_on_the_results": {"notes": ["Through its 6 O, Mg shares edges with 2 Mg and 4 In, and corners with 6 In. Through its 6 O, In1 shares edges with 4 Mg and 2 In, and corners with 6 In (In–O–In 118 to 123°). Through its 4 O, In2 shares corners with 6 Mg and 6 In (In–O–In 118 to 123°).", "Another structure of this formula, one from the Materials Project in space group Imma, lies 6 meV per atom above the crystal.", "No moments survive from a start with parallel spins.", "The band gap is indirect, from X to Γ. The least direct gap lies at Γ."]}, "run_times": {"relaxation_and_ground_state": ["The learned potential PET-MAD, first guess at the structure, which DFT may not use (28 atoms): 17 s on 4 vCPUs (Intel Xeon).", "r²SCAN single point, 2 runs (28 atoms): 32 s (36 k-points, spin-polarised) and 35 s (108 k-points) on 4 vCPUs (AMD EPYC).", "r²SCAN relaxation (28 atoms, 36 k-points, 4 steps): 9 s on 16 vCPUs (AMD EPYC).", "r²SCAN single point with band energies (28 atoms, 36 k-points, bands at 43 k-points): 18 s on 16 vCPUs (AMD EPYC).", "r²SCAN single point with band energies (28 atoms, 36 k-points, bands at 14 k-points): 29 s on 4 vCPUs (AMD EPYC).", "Together these used 15 vCPU-minutes."]}}